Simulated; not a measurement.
{"formula": "LaF3", "space_group": "P-3c1", "property": "barrier to an ion's migration", "of": {"ion": "F", "charge": -1, "mechanism": "vacancy", "path": "the easiest that leads in all three directions"}, "method": {"name": "r²SCAN in a supercell, on paths from nudged elastic bands in the learned potential PET-MAD", "program": "The DFT code, with UPET 0.3.1 and ASE 3.30 for the paths", "known_error": "For halide vacancies in seven simple salts in our tests, plain r²SCAN missed measured barriers by about 0.15 eV on average, and made the fluorides' too low."}, "notes": ["The barrier is the least energy, above the lowest form of one isolated vacancy, at which the hops that were found join into one network in three directions. The energy to make the vacancy, its binding to other defects, and zero-point motion are left out.", "The supercell has 72 atoms and repeats every 10.3 Å, with the crystal's lattice held. The vacancy is made by removing F⁻, against a uniform background charge, so no polaron goes with it.", "The potential's own figures come from structures that the learned potential PET-MAD relaxed and DFT didn't. The potential was trained on r²SCAN, and has no notion of charge.", "The limiting hop is that of DFT's path, and needn't be the one that sets the potential's own barrier.", "An element's sites are numbered in the order in which the structure lists them.", "The search follows a limited number of forms and hops, and can miss a lower path.", "Fixed settings of the search for hops, unless a run says otherwise: BFGS relaxes the defect's forms to 0.015 eV/Å or for 150 steps, whichever comes first. Each hop is first relaxed halfway along, in up to 5 of the roomiest ways past the atoms in between. Only hops that may bear on a barrier, and a few more, get a band, by one of those ways. Another way gets one only if its middle lies below that band's top, so a lower way can be missed. A band starts with 5 to 9 images between its ends, and has springs of 1 eV/Å² and the improved tangent. FIRE moves it to 0.3 eV/Å or for 25 steps, and then, with its top image climbing and looser limits for the others, to 0.04 eV/Å or for 80 steps. A band that passes a resting place is split there. A top image that hasn't settled is then moved on its own, by BFGS. A hop is given up if its ends relax to other places, if over 0.12 eV/Å is left on its top image, or if an atom jumps over 2.2 Å between images. In a larger cell BFGS relaxes each form and saddle to 0.01 eV/Å or for 110 steps, with a saddle kept from moving along its unstable mode, or along its band if none is found. It counts as lost there if its fastest atom's distance to one of its 4 nearest neighbours changes by over 0.3 Å. Any band still running 120 minutes into the search is stopped, and so is any relaxation at 180 minutes.", "Fixed settings of the denser bands in PET-MAD: up to 12 hops that still have no saddle, and may decide the easiest path or the barrier that was asked for, get such bands from two starts, and keep the lower. Those have 7 to 35 images between their ends, whatever number the run has set, and springs of 5 eV/Å². FIRE moves them whole for up to 250 steps, and only then do their top images climb, by BFGS. They are given up 220 minutes into the search, and in this potential the search's other two limits on time are 180 minutes longer than usual.", "Fixed settings of DFT's correction of a hop: it takes up to 10 quasi-Newton steps, which start from the potential's force constants and move no atom over 0.2 Å. They end once the next is predicted to change the energy by under 0.02 eV, or 0.06 after the last that is allowed, and that change is added. A saddle whose first forces reach 0.15 eV/Å (rms) is also tested by a step off it, if any step is left.", "The remaining notes are on the crystal's structure and ground state.", "The gap of a halide in r²SCAN is typically 25 to 35% too narrow, by our tests."], "caution": "Some of these results are doubtful; see the notes after them.", "values": {"barrier_in_all_three_directions_eV": 0.11, "hops_calculated_in_DFT": [{"between": "F3 and F3", "length_Å": 2.58, "saddle_above_the_lowest_form_eV": 0.09}, {"between": "F3 and F3", "length_Å": 2.74, "saddle_above_the_lowest_form_eV": 0.09}, {"between": "F3 and F3", "length_Å": 2.69, "saddle_above_the_lowest_form_eV": 0.11}], "energy_above_the_lowest_form_eV": {"F3": 0.0, "F2": 0.33}, "neighbours_of_the_moving_ion": {"at_the_limiting_saddle": "2 La at 2.33 Å and 7 F at 2.64 to 3.09 Å", "nearest_other_atom_there": "F at 3.10 Å", "nearest_La_there_had_they_not_moved": "2.16 Å", "nearest_La_when_it_is_on_its_lattice_site": "3 at 2.46 to 2.63 Å"}, "by_the_learned_potential_alone": {"barrier_in_all_three_directions_without_size_correction_eV": 0.21, "energies_along_the_limiting_hop_without_size_correction_eV": [0.02, 0.09, 0.17, 0.19, 0.18, 0.1, 0.03], "limiting_hop_bows_by_Å": 0.0}}, "structure": {"cell": {"a": 7.184, "c": 7.35}, "sites": [["La", "6f", 0.3419, 0, 0.25], ["F", "2a", 0, 0, 0.25], ["F", "4d", "1/3", "2/3", 0.1828], ["F", "12g", 0.0562, 0.3678, 0.9187]], "relaxed_in": "r²SCAN", "starting_structure": "a measured one from the Crystallography Open Database"}, "ground_state": {"method": "r²SCAN", "program": "dft", "energy_above_hull_meV_per_atom": 0, "magnetic_order": "none"}, "notes_on_the_results": {"notes": ["As the potential relaxes it in this supercell, without DFT, the vacancy is lowest at F3. It is 0.35 eV higher at F2 and 0.44 eV higher at F1.", "The barrier isn't corrected for the strain between the defect and its periodic copies, which is often worth 0.1 eV. The potential's correction, from a cell of 288 atoms (16.1 Å), wasn't applied, since its energies shift there against each other by up to 0.14 eV, which for an anion's vacancy may come from a change of its charge in the potential, and not from strain. With the larger cell's energies, the potential's own barrier would go from 0.21 to 0.31 eV. No elastic band was run there, and its forms and saddles were only relaxed again, so one of them may have turned into another.", "On the potential's vacancy and saddle, r²SCAN found forces of 0.06 eV/Å (rms). Relaxing them in r²SCAN moved atoms by up to 0.08 Å. That took 1 step for the vacancy and 1 step for the saddle.", "Of 11 candidate hops, the potential has a finished band for 8. With no correction for the cell's size, it has the limiting hop's top at 0.19 eV. The lowest hops that this calculation left to the potential are one from F3 to F1, of 2.76 Å, with its top at 0.51 eV; one from F3 to F2, of 2.70 Å, at 0.55 eV; one from F3 to F2, of 2.84 Å, at 0.80 eV. Those with no finished band include one from F3 to F2, of 2.79 Å, whose roughly relaxed middle lies at 0.71 eV.", "The easiest path takes 0.11 eV, by a calculation that rests partly on structures which only the potential relaxed.", "In the supercell the potential has 0.19 eV for the saddle that limits its own easiest path, and on the same structures, with no atom moved, a second potential, PET-OMat, has 0.12 eV."]}, "run_times": {"this_property": ["The learned potential PET-MAD, relaxations and nudged elastic bands for a vacancy's hops, then single points of the smaller cell in PET-OMat (71 atoms, at least 8 paths, minima and saddles relaxed again with 287 atoms): 11 min on 16 vCPUs (AMD EPYC).", "The learned potential PET-MAD, finite-difference Hessian to precondition DFT's steps, 5 runs (71 atoms): 49 to 53 s each on 4 vCPUs (Intel Xeon), summing to 4.2 min.", "r²SCAN single point, 10 runs (71 atoms, 1 k-point, charged cell): 11 to 58 s each on 4 vCPUs, summing to 3.5 min.", "Together these used 3.4 vCPU-hours."]}}